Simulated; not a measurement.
{"film": "amorphous Ga–Zn oxide (Ga:Zn = 2:1)", "defect": "one H in an oxygen vacancy", "method": "Plane-wave PAW DFT in VASP 6.6.1, with the potentials In_d, Ga_d_GW, Zn, O and H, at 450 eV, in a periodic amorphous cell of about 72 metal atoms, made self-consistent at the one k-point (¼, ¼, ¼). Each run begins with a rough one in PBEsol, which in a charged cell gives a BRMIX warning, as it starts from neutral atoms. Every run is a single point at a structure that r²SCAN relaxed in our DFT code, in a cell that a learned potential had quenched. A defect's structure is a minimum from a search about one site. It needn't be the lowest there, nor its charge the stable one. The cell has one defect for about 100 O, and a uniform background cancels any charge. Its O are matched to the perfect film's by the least movement, which also names any vacant site, and a distance from the defect is from the nearest of that site and its H. r²SCAN and LAK are meta-GGAs, and HSE06 is a screened hybrid. A quadrupole coupling, as NMR sees it, is C_Q = eQV_zz/h, where V_zz is the largest principal value in size of the electric field gradient at the nucleus, with the atoms at rest and no spin. η is that tensor's asymmetry, from 0 to 1, and near 1 the sign of C_Q means little. Q is 2.85783 for ²H, −25.58 for ¹⁷O, 772 for ¹¹⁵In, 107 for ⁷¹Ga and 122 for ⁶⁷Zn, in mb (Pyykkö, Mol. Phys. 116, 1328, 2018), the last good to 8%. The cores are frozen, so their polarisation is left out. The atoms described are any H, any hydroxyl's O, the nearest metal to any H on metal and, where electrons are trapped, the nearby metal or pair of metals whose spheres gain most s electrons in r²SCAN. Beside an H, those must also match the metals that hold the electrons in our DFT code. If that leaves no O or no metal, the most changed one is added, which is that within 4 Å whose 1s level the defect moves most, up or down. In, Ga and Zn count as bonded to O within 2.65, 2.35 and 2.5 Å, and to H within 2.45, 2.2 and 2.25, and H to O within 1.3.", "film's_making": "The film is modelled by 8 cubic, periodic and stoichiometric cells of 168 atoms, with no surface and no hydrogen of their own. A learned potential cooled each from a melt, at 10 K/ps from 1,900 to 700 K, at no pressure. r²SCAN relaxed the cells to zero pressure, though a cube keeps a shear stress of about 1 GPa, and aged them: it put a vacancy (neutral, and +2) or a proton at each O, or a hydride beside each metal atom, relaxed, undid that and relaxed again, and kept any form that was over 0.04 eV lower with no O–O or metal–metal bond. A wider search can still find lower ones. A sputtered or ALD film isn't made so, and its structure may differ.", "known_errors": "Against PySCF's r²SCAN with all electrons in 11 small molecules, the gradients at In, Ga and Zn were on average 10 to 12% too small with the usual potentials, and 2 to 4% with semicore ones, which free the next s and p shells. With either they were about 4% too small at O, and 3% too large at H. In four cells of amorphous InGaZnO₄, semicore potentials raised In's by 10%, Ga's by 9% and Zn's by 4%. No value here is corrected for that. In five defects' cells with the usual potentials, a cutoff of 600 eV or four k-points moved an element's in r²SCAN by under 1% on average. No larger cell was tried, and no second code has repeated a film.", "lab_check": "Against seven measured couplings of Zn, Ga and O in crystalline oxides and hydroxides, r²SCAN's median miss was 20%, which misses our bar of 15%, LAK's 20% and HSE06's 18%. r²SCAN's were 20 to 26% too small at three Ga, 43% at the one Zn, and up to 17% too large at three O. With semicore potentials, which we tried afterwards, its median miss was 18%. We found none at In or H, or in a film.", "series": "Quadrupole couplings: single H atoms in oxygen vacancies in amorphous Ga–Zn oxide (Ga:Zn = 2:1)", "cell": {"name": "cell 7, site 140", "atoms_with_no_defect": "Ga48 Zn24 O96", "side_Å": 12.9, "film's_density_g/cm³": 5.08}, "charge": "+1", "hydrogen_is": "H on metal", "metals_about_the_vacant_site_in_the_perfect_film": "Ga3", "atoms_within_4_Å_of_the_defect_or_described_below,_by_their_numbers_in_this_cell,_xyz_in_Å": "the vacant site: 0.17 -0.08 0.39; H 167: 0.00 0.00 0.00; Ga 45: 1.26 0.82 -0.76; Ga 14: -1.52 -0.84 0.51; O 147: -0.45 -1.00 2.54; O 101: 2.84 0.41 0.14; O 76: -2.32 -0.63 -1.31; Ga 18: 1.34 -0.72 2.80; O 99: 0.91 2.59 -0.77; O 78: 1.52 0.03 -2.43; O 141: -1.40 -2.63 0.39; O 105: -2.55 0.09 1.74; O 94: 1.67 1.11 2.85; O 137: 2.35 -1.86 1.78; Ga 32: -2.12 0.87 -2.46; O 104: -0.56 1.65 -2.98; Ga 17: 3.41 -1.41 0.41; Ga 25: 1.72 -1.83 -2.55; O 72: -2.41 2.33 -1.32; Ga 40: -1.64 0.17 3.55; O 144: 0.37 -3.04 -2.31; Zn 57: -0.78 3.33 -1.76; Zn 62: 0.30 2.55 3.19; O 127: 3.14 -2.15 -1.31", "about_this_form": ["The film doesn't go back once this defect is undone, so its changes include a lasting rearrangement."], "nuclei": [{"nucleus": "²H of atom 167", "is": "an H on metal", "neighbours_(and_how_many_O_each_metal_has)": "Ga at 1.69 Å (3 O), Ga at 1.81 Å (4 O); nearest O at 2.74 and 2.77 Å", "C_Q_MHz": {"r²SCAN": 0.087, "LAK": 0.09, "HSE06": 0.091}, "η": {"r²SCAN": 0.02, "LAK": 0.03, "HSE06": 0.02}}, {"nucleus": "¹⁷O of atom 137", "is": "the most changed O within 4 Å", "neighbours_(and_how_many_O_each_metal_has)": "Ga at 1.80 Å (4 O), Ga at 1.83 Å (4 O), Zn at 2.22 Å (5 O)", "from_the_defect_Å": 3.14, "in_the_perfect_film": "Ga at 1.81 Å (4 O), Ga at 1.83 Å (4 O), Zn at 2.04 Å (5 O)", "moved_from_there_Å": 0.35, "in_the_perfect_film_in_r²SCAN": {"C_Q_MHz": 5.52, "η": 0.76}, "C_Q_MHz": {"r²SCAN": -5.29, "LAK": -4.99, "HSE06": -5.5}, "η": {"r²SCAN": 0.89, "LAK": 0.85, "HSE06": 0.9}}, {"nucleus": "⁷¹Ga of atom 45", "is": "the nearest metal to an H on metal", "neighbours": "O at 1.81, 1.86 and 1.86 Å; H at 1.69 Å; nearest metal Ga at 3.01 Å", "from_the_defect_Å": 1.69, "in_the_perfect_film": "O at 1.82, 1.85, 1.86 and 1.87 Å; nearest metal Ga at 2.94 Å", "moved_from_there_Å": 0.05, "in_the_perfect_film_in_r²SCAN": {"C_Q_MHz": -14.5, "η": 0.68}, "C_Q_MHz": {"r²SCAN": -13.3, "LAK": -13.3, "HSE06": -14.3}, "η": {"r²SCAN": 0.23, "LAK": 0.24, "HSE06": 0.3}}], "other_atoms_within_4_Å": {"columns": "the atom (and its neighbours), its distance from the defect in Å, C_Q in MHz in the perfect film in r²SCAN, the same here in r²SCAN, LAK and HSE06, and η here in r²SCAN", "rows": ["Ga 14 (4 O and 1 H, was 4 O) 1.81 -14.9 -28.1 -28.4 -29.7 0.50", "O 147 (Ga3Zn, was Ga2Zn2) 2.42 3.59 -1.82 -1.74 -1.90 0.61", "O 101 (Ga3) 2.73 6.06 6.48 6.08 6.67 0.50", "O 76 (Ga3) 2.74 6.31 6.43 6.02 6.64 0.14", "Ga 18 (4 O) 2.76 -9.9 14.4 14.5 15.1 0.51", "O 99 (Ga2Zn) 2.85 6.73 5.92 5.49 6.13 0.57", "O 78 (Ga3) 2.87 6.59 6.72 6.28 6.91 0.11", "O 141 (GaZn2) 2.99 -3.68 -4.25 -4.01 -4.43 0.76", "O 105 (Ga3) 3.05 5.88 5.25 4.87 5.50 0.95", "O 94 (Ga2Zn) 3.12 5.57 5.94 5.62 6.06 0.33", "Ga 32 (4 O) 3.36 15.2 14.3 14.4 15.0 0.28", "O 104 (Ga2Zn) 3.45 -4.83 -5.28 -4.97 -5.48 0.82", "Ga 17 (4 O) 3.49 -21.6 -23.3 -23.4 -24.5 0.62", "Ga 25 (4 O) 3.58 -10.7 15.6 15.5 16.4 0.27", "O 72 (Ga2Zn) 3.60 4.96 4.89 4.43 5.11 0.42", "Ga 40 (5 O) 3.65 -19.0 -16.7 -16.9 -17.5 0.96", "O 144 (Ga2Zn) 3.83 5.01 5.37 4.94 5.57 0.53", "Zn 57 (5 O, was 4 O) 3.84 -19.3 -20.0 -20.3 -20.7 0.47", "Zn 62 (4 O) 3.85 11.5 12.4 12.6 12.6 0.48", "O 127 (Ga3) 4.00 5.45 5.62 5.25 5.79 0.30"]}, "run_times": ["r²SCAN ground state, with core levels and field gradients, in VASP, 2 runs (168 atoms): 501 to 568 s each on 16 vCPUs (AMD EPYC).", "LAK ground state, with core levels and field gradients, in VASP (168 atoms): 1,101 s on 16 vCPUs (AMD EPYC).", "HSE06 ground state, with core levels and field gradients, in VASP (168 atoms): 4,615 s on 16 vCPUs (AMD EPYC)."]}